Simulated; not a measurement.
{"formula": "Sr2(PO4)Cl", "space_group": "Pbcm", "property": "refractive index and optical absorption", "method": {"name": "r²SCAN by independent particles, moved to HSE06's gap, without excitons, local fields, phonons or spin–orbit coupling", "program": "dft", "known_error": "In our tests on 54 crystals with direct gaps over 1.2 eV, it missed the refractive index measured below the gap by 3% on average, while Abbe numbers were about a quarter too high, and absorption near the edge was often only half the measured."}, "notes": ["The onsets share the error of HSE06's gap. In our tests on 19 crystals other than halides to which it gave over 6 eV, HSE06 missed the measured gap, mostly an edge of absorption, by 0.65 eV on average, and was usually too narrow.", "The remaining notes are on the crystal's structure and ground state.", "The gap in r²SCAN is typically 20 to 30% too narrow, by our tests."], "values": {"refractive_index_at_long_wavelengths": 1.66, "electronic_permittivity": 2.76, "refractive_index_at_589_nm": 1.68, "refractive_index_at_589_nm_by_polarisation": {"along a": 1.68, "along b": 1.67, "along c": 1.68}, "birefringence_at_long_wavelengths": 0.017, "birefringence_at_589_nm": 0.018, "abbe_number": 65, "onset_of_direct_absorption_at_1_per_μm_eV": 7.21, "onset_above_band_gap_eV": 0.44, "onset_of_direct_absorption_at_10_per_μm_eV": 7.95, "direct_absorption_at_589_nm_per_μm": 0, "efficiency_of_an_ideal_solar_cell_0.5_μm_thick_by_direct_absorption_percent": 0.0}, "structure": {"cell": {"a": 6.427, "b": 7.356, "c": 11.299}, "sites": [["Sr", "4c", 0.1344, 0.25, 0], ["Sr", "4d", 0.373, 0.5341, 0.25], ["P", "4c", 0.6365, 0.25, 0], ["O", "8e", 0.2232, 0.5843, 0.0247], ["O", "8e", 0.4943, 0.2226, 0.6097], ["Cl", "4d", 0.0117, 0.292, 0.25]], "relaxed_in": "r²SCAN", "starting_structure": "a guess, made by putting other elements into another crystal's structure, and relaxing or resizing it with learned potentials"}, "ground_state": {"method": "r²SCAN", "program": "dft", "energy_above_hull_meV_per_atom": 0, "magnetic_order": "none"}, "notes_on_the_results": {"notes": ["Every transition is moved up by 0.90 eV, which makes the least direct gap 6.90 eV, as in HSE06. The band gap in HSE06 is 6.78 eV, and without phonons nothing is absorbed between the two.", "The transition across r²SCAN's least direct gap, at Γ, is weak: its Kane energy 2|p|²/m is 0.77 eV, as a mean over polarisations (0.00 along a, 2.2 along b and 0.16 along c). That is summed over the 4 transitions within about 0.03 eV of the lowest. The first transition at that point whose mean Kane energy is 1 eV or more lies 0.74 eV higher.", "Direct absorption that is under 1 per μm, but can still matter in a thick piece, begins at the least direct gap of 6.90 eV.", "Some polarisation reaches 1 per μm at 6.99 eV, and at 7.61 eV all of them do, a spread of 0.62 eV. By axis, it is first reached at 7.61 eV along a, 6.99 eV along b and 7.60 eV along c.", "Up to 14 eV, the mean ε₂, smoothed by 0.1 eV, has a peak of 4.8 at 10.1 eV."]}, "run_times": {"this_property": ["HSE06 single point with band energies (32 atoms, 12 k-points, bands at 6 k-points): 46 s on 16 vCPUs (Intel Xeon).", "r²SCAN single point with independent-particle optics (32 atoms, 36 k-points, 18-point k-mesh for the optics, 268 bands, k·p interpolation between the k-points): 98 s on 4 vCPUs (AMD EPYC).", "r²SCAN single point with independent-particle optics (32 atoms, 36 k-points, 1 k-point for the optics, 112 empty bands): 31 s on 4 vCPUs (AMD EPYC).", "Together these used 21 vCPU-minutes."]}}